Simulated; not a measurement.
{"formula": "C13H15F3N2OS", "space_group": "P2_1", "property": "electric field gradients and quadrupole couplings", "method": {"name": "r²SCAN+rVV10", "program": "dft", "known_error": "In our tests on 74 crystals, 83 quadrupole couplings of various elements lay typically 10% from the measured ones, and within 25% four times in five, though small ones can be far off."}, "notes": ["The gradients are for atoms at rest. Vzz is the tensor's principal value of largest size. A coupling is the size of eQVzz/h, for the isotope's tabulated quadrupole moment Q (Stone, IAEA, INDC(NDS)-0833, 2021). A site's number counts its element's sites in the structure's order.", "Our tests had no ²H, and no ¹⁴N in a molecule. Where water or a CH₃, NH₃ or NH₄ group turns, a measured coupling is an average, and can be far smaller.", "The remaining notes are on the crystal's structure and ground state.", "In a crystal of molecules, the gap in r²SCAN+rVV10 was typically 35 to 45% narrower than by G₀W₀ in our tests."], "values": {"sites": {"C1": {"Vzz_1e21_V_per_m2": -3.38, "asymmetry": 0.01}, "C2": {"Vzz_1e21_V_per_m2": -1.79, "asymmetry": 0.71}, "C3": {"Vzz_1e21_V_per_m2": -3.66, "asymmetry": 0.01}, "C4": {"Vzz_1e21_V_per_m2": 1.01, "asymmetry": 0.33}, "C5": {"Vzz_1e21_V_per_m2": 2.89, "asymmetry": 0.21}, "C6": {"Vzz_1e21_V_per_m2": -2.23, "asymmetry": 0.35}, "C7": {"Vzz_1e21_V_per_m2": 2.09, "asymmetry": 0.12}, "C8": {"Vzz_1e21_V_per_m2": 0.92, "asymmetry": 0.62}, "C9": {"Vzz_1e21_V_per_m2": 3.27, "asymmetry": 0.08}, "C10": {"Vzz_1e21_V_per_m2": 2.85, "asymmetry": 0.21}, "C11": {"Vzz_1e21_V_per_m2": 0.84, "asymmetry": 0.31}, "C12": {"Vzz_1e21_V_per_m2": 3.24, "asymmetry": 0.1}, "C13": {"Vzz_1e21_V_per_m2": 3.24, "asymmetry": 0.05}, "H1": {"Vzz_1e21_V_per_m2": 2.76, "asymmetry": 0.02, "isotope": "2H", "quadrupole_coupling_size_MHz": 0.191, "highest_NQR_line_MHz": 0.144}, "H2": {"Vzz_1e21_V_per_m2": 2.9, "asymmetry": 0.2, "isotope": "2H", "quadrupole_coupling_size_MHz": 0.201, "highest_NQR_line_MHz": 0.161}, "H3": {"Vzz_1e21_V_per_m2": 2.83, "asymmetry": 0.08, "isotope": "2H", "quadrupole_coupling_size_MHz": 0.196, "highest_NQR_line_MHz": 0.151}, "H4": {"Vzz_1e21_V_per_m2": 2.8, "asymmetry": 0.03, "isotope": "2H", "quadrupole_coupling_size_MHz": 0.193, "highest_NQR_line_MHz": 0.147}, "H5": {"Vzz_1e21_V_per_m2": 2.84, "asymmetry": 0.02, "isotope": "2H", "quadrupole_coupling_size_MHz": 0.196, "highest_NQR_line_MHz": 0.148}, "H6": {"Vzz_1e21_V_per_m2": 2.83, "asymmetry": 0.03, "isotope": "2H", "quadrupole_coupling_size_MHz": 0.195, "highest_NQR_line_MHz": 0.148}, "H7": {"Vzz_1e21_V_per_m2": 2.83, "asymmetry": 0.05, "isotope": "2H", "quadrupole_coupling_size_MHz": 0.195, "highest_NQR_line_MHz": 0.149}, "H8": {"Vzz_1e21_V_per_m2": 2.78, "asymmetry": 0.04, "isotope": "2H", "quadrupole_coupling_size_MHz": 0.192, "highest_NQR_line_MHz": 0.146}, "H9": {"Vzz_1e21_V_per_m2": 2.78, "asymmetry": 0.03, "isotope": "2H", "quadrupole_coupling_size_MHz": 0.192, "highest_NQR_line_MHz": 0.145}, "H10": {"Vzz_1e21_V_per_m2": 2.79, "asymmetry": 0.06, "isotope": "2H", "quadrupole_coupling_size_MHz": 0.193, "highest_NQR_line_MHz": 0.148}, "H11": {"Vzz_1e21_V_per_m2": 2.82, "asymmetry": 0.03, "isotope": "2H", "quadrupole_coupling_size_MHz": 0.195, "highest_NQR_line_MHz": 0.147}, "H12": {"Vzz_1e21_V_per_m2": 2.91, "asymmetry": 0.07, "isotope": "2H", "quadrupole_coupling_size_MHz": 0.201, "highest_NQR_line_MHz": 0.154}, "H13": {"Vzz_1e21_V_per_m2": 2.87, "asymmetry": 0.05, "isotope": "2H", "quadrupole_coupling_size_MHz": 0.198, "highest_NQR_line_MHz": 0.151}, "H14": {"Vzz_1e21_V_per_m2": 2.78, "asymmetry": 0.03, "isotope": "2H", "quadrupole_coupling_size_MHz": 0.192, "highest_NQR_line_MHz": 0.146}, "H15": {"Vzz_1e21_V_per_m2": 2.76, "asymmetry": 0.03, "isotope": "2H", "quadrupole_coupling_size_MHz": 0.191, "highest_NQR_line_MHz": 0.144}, "O": {"Vzz_1e21_V_per_m2": 14.5, "asymmetry": 0.41, "isotope": "17O", "quadrupole_coupling_size_MHz": 8.97, "highest_NQR_line_MHz": 2.61}, "N1": {"Vzz_1e21_V_per_m2": -8.6, "asymmetry": 0.06, "Vzz_axis": "towards a neighbouring C", "isotope": "14N", "quadrupole_coupling_size_MHz": 4.25, "highest_NQR_line_MHz": 3.25}, "N2": {"Vzz_1e21_V_per_m2": -10.6, "asymmetry": 0.38, "Vzz_axis": "at 68° to the line to its nearest atom, an H", "isotope": "14N", "quadrupole_coupling_size_MHz": 5.24, "highest_NQR_line_MHz": 4.42}, "S": {"Vzz_1e21_V_per_m2": -21.2, "asymmetry": 0.55, "isotope": "33S", "quadrupole_coupling_size_MHz": 35.5, "highest_NQR_line_MHz": 18.6}, "F1": {"Vzz_1e21_V_per_m2": 27.4, "asymmetry": 0.01}, "F2": {"Vzz_1e21_V_per_m2": 27.3, "asymmetry": 0.03}, "F3": {"Vzz_1e21_V_per_m2": 27.6, "asymmetry": 0.01}}}, "structure": {"cell": {"a": 9.133, "b": 7.669, "c": 10.153, "beta": 90.95}, "sites": [["C", "2a", 0.0081, 0, 0.2986], ["C", "2a", 0.1587, 0.9512, 0.2631], ["C", "2a", 0.1852, 0.768, 0.3262], ["C", "2a", 0.1914, 0.8934, 0.8247], ["C", "2a", 0.227, 0.215, 0.4041], ["C", "2a", 0.2695, 0.08, 0.3215], ["C", "2a", 0.2818, 0.0356, 0.891], ["C", "2a", 0.2966, 0.1938, 0.8011], ["C", "2a", 0.3316, 0.3296, 0.4552], ["C", "2a", 0.4169, 0.0589, 0.2916], ["C", "2a", 0.4315, 0.973, 0.9393], ["C", "2a", 0.4782, 0.3086, 0.425], ["C", "2a", 0.4791, 0.6721, 0.6562], ["H", "2a", 0.0758, 0.9296, 0.8193], ["H", "2a", 0.0999, 0.846, 0.0796], ["H", "2a", 0.1127, 0.2329, 0.4282], ["H", "2a", 0.2009, 0.7688, 0.8758], ["H", "2a", 0.1912, 0.2323, 0.7591], ["H", "2a", 0.2288, 0.8757, 0.7241], ["H", "2a", 0.2971, 0.4346, 0.5188], ["H", "2a", 0.3433, 0.306, 0.8534], ["H", "2a", 0.3691, 0.1604, 0.7203], ["H", "2a", 0.3649, 0.6526, 0.6789], ["H", "2a", 0.4215, 0.8586, 1.0022], ["H", "2a", 0.4503, 0.9542, 0.2275], ["H", "2a", 0.4409, 0.8985, 0.535], ["H", "2a", 0.4899, 0.0747, 0.9943], ["H", "2a", 0.4974, 0.9381, 0.8544], ["O", "2a", 0.0327, 0.1689, 0.9849], ["N", "2a", 0.1112, 0.5355, 0.6778], ["N", "2a", 0.1742, 0.9323, 0.1208], ["S", "2a", 0.1821, 0.1228, 0.0347], ["F", "2a", 0.0827, 0.6539, 0.2866], ["F", "2a", 0.1791, 0.7798, 0.4578], ["F", "2a", 0.3153, 0.703, 0.2948]], "relaxed_in": "r²SCAN+rVV10", "starting_structure": "a measured one from the Crystallography Open Database"}, "ground_state": {"method": "r²SCAN+rVV10", "program": "dft", "energy_above_hull_meV_per_atom": 291, "magnetic_order": "none"}, "notes_on_the_results": {"notes": ["By Löwdin's projections, N1's p orbital along the axis of Vzz holds 1.49 electrons, and the two across it 1.09 each on average; N2's p orbital along the axis of Vzz holds 1.73 electrons, and the two across it 1.21 each on average. These counts move charge from anions to cations, so they compare only between sites with like neighbours, and to about 0.03 electron. In our tests such counts followed large changes of a gradient, but not always those of about 10%.", "The remaining notes are on the crystal's structure and ground state.", "Its volume ends 7% smaller than in the measured structure from which it began. The calculation leaves out thermal and zero-point expansion."]}, "run_times": {"this_property": ["r²SCAN+rVV10 single point with electric field gradients (70 atoms, 75 k-points): 40 s on 16 vCPUs (AMD EPYC).", "r²SCAN+rVV10 single point (70 atoms, 75 k-points): 62 s on 16 vCPUs (AMD EPYC).", "Together these used 27 vCPU-minutes."]}}